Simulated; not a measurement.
{"formula": "Ba3HfF10", "space_group": "Cmcm", "property": "point defect", "of": {"defect": "interstitial Hf"}, "method": {"name": "HSE06 supercell at one k-point, with the atoms held where r²SCAN left them after a search in PBEsol, and corrected for its size", "program": "VASP 6.6.1, with our DFT code for the band gap and the permittivities, and pydefect 0.10.1 for the correction"}, "notes": ["Charges from +4 to −2 were calculated, in a supercell of 56 atoms whose images lie 10.6 Å apart. There, at one mean-value k-point, away from Γ, VASP relaxed 19 defect structures with PBEsol, and then, with r²SCAN, the best at each charge that the defect held. A relaxation stops, often at its first step in the second functional, once it is predicted to gain under 4 meV more in the first or 8 meV in the second, and that gain is counted. One that runs out of steps may have up to 50 meV left. The size correction (after Kumagai and Oba) uses a static permittivity of 8.1 to 13.9 by axis.", "VASP then ran HSE06 on seven of the defect's structures and on the perfect cell, with the atoms held. Those are the states that were stable in r²SCAN or might become so, with any other spin that lay lowest in PBEsol but that neither of the two could hold, and the hybrid hasn't tested any other charge. The valence-band top is the perfect cell's highest level, moved by r²SCAN's step from its k-point to the true top, and the gap of 9.0 eV is HSE06's by our DFT code. These values leave out spin–orbit coupling, which hardly changes the ground state's gap.", "Where Hf has a partly filled d or f shell, its levels are less sure, since its structures and spins come from semilocal functionals, and a hybrid too can misplace such a shell.", "Each charge's spin was chosen at a k-point that splits degenerate levels, and in PBEsol unless another came close there, so a higher one may be the true one. Only its likeliest places were calculated, so a lower one may have been missed. Only the nearest neighbours are listed, so longer bonds may be left out.", "The remaining notes are on the crystal's structure and ground state.", "The gap of a halide in r²SCAN is typically 25 to 35% too narrow, by our tests."], "caution": "Some of these results are doubtful; see the notes after them.", "values": {"host_band_gap_eV": 8.95, "stable_charges": null, "transition_levels": [{"charges": "+4/+2", "above_valence_band_eV": 5.63, "below_conduction_band_eV": 3.32}, {"charges": "+2/+1", "above_valence_band_eV": 6.75, "below_conduction_band_eV": 2.21}, {"charges": "+1/-1", "above_valence_band_eV": null, "below_conduction_band_eV": null}]}, "structure": {"cell": {"a": 10.964, "b": 13.302, "c": 6.084}, "sites": [["Ba", "4c", 0, 0.1117, 0.25], ["Ba", "8g", 0.2133, 0.3884, 0.25], ["Hf", "4c", 0, 0.68, 0.25], ["F", "8e", 0.1387, 0, 0], ["F", "8f", 0, 0.3976, 0.0394], ["F", "8g", 0.1621, 0.5961, 0.25], ["F", "16h", 0.1165, 0.2315, 0.5412]], "relaxed_in": "r²SCAN", "starting_structure": "a guess, made by putting other elements into another crystal's structure, and relaxing or resizing it with learned potentials"}, "ground_state": {"method": "r²SCAN", "program": "our DFT code", "energy_above_hull_meV_per_atom": 4, "magnetic_order": "none"}, "notes_on_the_results": {"notes": ["The study in r²SCAN has these doubts. The closed shell at a charge of 0 came out unstable beside a stable open one, from whose structure it wasn't started. So a lower form or spin of it may have been missed, and its energy and levels aren't settled. The hybrid ran only on its structures, so a level beside a charge of 0 isn't settled here either.", "As the Fermi level rises through the gap, the defect's charge seems to go from +4 to +2, then +1, then −1. (+4/+2) lies 5.63 eV above the valence-band top and 3.32 eV below the conduction-band bottom. It takes more than one electron at once (negative U), and there the charge +3 lies 0.48 eV higher. (+2/+1) lies 6.75 eV above the valence-band top and 2.21 eV below the conduction-band bottom. (+1/−1) isn't settled, and came out 8.45 eV above the valence-band top and 0.50 eV below the conduction-band bottom. It takes more than one electron at once (negative U), and there the charge 0 lies 0.13 eV higher.", "Counting from the valence-band top, the study from r²SCAN's energies, in the same gap, has (+4/+2) at 5.60 eV; (+2/+1) at 6.65 eV; (+1/−1) at 8.35 eV. Not all of that study's levels are settled.", "At a charge of +4, it has 8 F at 2.03 to 2.25 Å, and one Hf atom has moved 1.7 Å away from it. At a charge of +2, it has 6 F at 1.96 to 2.12 Å, and one Hf atom has moved 1.1 Å away from it. At a charge of +1, with one unpaired electron and 87% of the atoms' spin on two Hf, it has 6 F at 2.02 to 2.24 Å, and one Hf atom has moved 1.0 Å away from it. At a charge of −1, with one unpaired electron and 55% of the atoms' spin on one Hf, it has 5 F at 2.13 to 2.22 Å, and one F atom has moved 1.2 Å away from it.", "HSE06 often makes so wide a gap too narrow, by a few tenths of an eV or, in the widest, by over 2 eV, so levels may lie further from one edge or both than is given, and one just inside the true gap may be missed."], "on_the_method": {"known_error": "This sort of defect wasn't checked systematically, but donors' levels deeper than 0.1 eV were 0.3 eV from measured ones on average, and anion vacancies' 0.5 eV."}}, "run_times": {"this_property": ["Our DFT code, r²SCAN single point (28 atoms, 24 k-points): 13 s on 4 vCPUs (AMD EPYC).", "Our DFT code, HSE06 single point with band energies (28 atoms, 3×3×3 k-mesh, bands at 1 k-point): 2.8 min on 16 vCPUs (AMD EPYC).", "Our DFT code, r²SCAN single point with band energies (28 atoms, 54 k-points, bands at 4 k-points): 26 s on 4 vCPUs (AMD EPYC).", "Our DFT code, r²SCAN DFPT Γ-point phonons, permittivity and Born charges with their ground state (28 atoms, 24 k-points, further k-points of its own for the field's response): 64 s on 16 vCPUs (AMD EPYC).", "pydefect, finite-size charge corrections, 29 runs: 2 to 4 s each on 4 vCPUs (AMD EPYC), summing to 67 s.", "Its runs, timed or not, include those on the perfect crystal, and the semilocal search for the defect's structures."]}}